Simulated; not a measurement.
{"formula": "CeMoBO6", "space_group": "P2_1/c", "property": "refractive index and optical absorption", "method": {"name": "r²SCAN+U by independent particles, moved to HSE06's gap, without excitons, local fields, phonons or spin–orbit coupling", "program": "dft", "known_error": "We have no test on magnets, and in our tests on 54 other crystals with direct gaps over 1.2 eV, it missed the refractive index measured below the gap by 3% on average."}, "notes": ["Spin–orbit coupling, which is left out, splits a partly filled f shell, and may change the gap and this spectrum markedly.", "The onsets share the error of HSE06's gap. We have no test on such magnets, and in our tests on 44 magnetic insulators of 3d metals HSE06 missed the measured gap by 0.7 eV on average.", "Coordinates of k are in the reciprocal axes of the conventional cell.", "The remaining notes are on the crystal's structure and ground state.", "In our tests on UO₂, CeO₂ and CeF₃, the gap in r²SCAN+U was about 1 to 3 eV too narrow (against the measured gaps in Chen and Kaltsoyannis, J. Phys. Chem. C 126, 11426, 2022; Lukens et al., Chemical Science, 2023; and Itoh et al., Journal of Luminescence, 2009).", "r²SCAN+U can choose the wrong magnetic order, or give one to a crystal that really has none."], "caution": "Some of these results are doubtful; see the notes after them.", "structure": {"cell": {"a": 10.28, "b": 4.15, "c": 11.983, "beta": 116.47}, "sites": [["Ce", "4e", 0.1969, 0.2123, 0.032], ["Mo", "4e", 0.3544, 0.6944, 0.8185], ["B", "4e", 0.0027, 0.6649, 0.8085], ["O", "4e", 0.0028, 0.7299, 0.4135], ["O", "4e", 0.0308, 0.1603, 0.2999], ["O", "4e", 0.2579, 0.7174, 0.1515], ["O", "4e", 0.2638, 0.7214, 0.4119], ["O", "4e", 0.3374, 0.226, 0.3008], ["O", "4e", 0.4584, 0.2299, 0.1066]], "relaxed_in": "r²SCAN+U (U = 1 eV on Ce and 2.7 eV on Mo)", "starting_structure": "a measured one from the Crystallography Open Database"}, "values": {"refractive_index_at_long_wavelengths": 1.98, "electronic_permittivity": 3.94, "refractive_index_at_589_nm": 2.03, "refractive_index_at_589_nm_by_polarisation": {"along b": 2.02, "perpendicular to the ab plane": 2.03, "along a": 2.04}, "birefringence_at_long_wavelengths": 0.022, "birefringence_at_589_nm": 0.027, "abbe_number": 29, "onset_of_direct_absorption_at_1_per_μm_eV": 3.08, "onset_above_band_gap_eV": 0.03, "onset_of_direct_absorption_at_10_per_μm_eV": 5.96, "direct_absorption_at_589_nm_per_μm": 0, "efficiency_of_an_ideal_solar_cell_0.5_μm_thick_by_direct_absorption_percent": 3.1}, "ground_state": {"method": "r²SCAN+U", "program": "dft", "energy_above_hull_meV_per_atom": 5, "magnetic_order": "ferromagnetic", "kind_of_order_is_decided_in_this_method": false}, "notes_on_the_results": {"notes": ["Every transition is moved up by 1.55 eV, which makes the least direct gap 3.05 eV, as in HSE06. That is also its band gap.", "The transition across r²SCAN+U's least direct gap, at a point near k = (0.33, 0, −0.22), is weak: its Kane energy 2|p|²/m is 0.02 eV, as a mean over polarisations. That is summed over the 3 transitions within about 0.03 eV of the lowest. No transition at that point up to 3.0 eV higher has a mean Kane energy of 1 eV.", "The polarisations' onsets lie close together: their spread, from where one reaches 1 per μm to where all do, is 0.07 eV.", "Up to 10 eV, the mean ε₂, smoothed by 0.1 eV, has peaks of 0.34 at 3.3 eV and 6.4 at 6.4 eV.", "Sunlight (AM1.5G) offers 1.6 mA/cm² above the band gap of 3.05 eV, of which a film 500 nm thick on a mirror, with no reflection at its front, absorbs 1.2. With only the radiative loss of a perfect absorber with that gap, a film's efficiency would be 3.1%. That is as uncertain as the absorption near the edge.", "The shift exceeds the gap that it corrects, so the strength of the absorption near the edge is uncertain. Where that absorption is strong, the index is uncertain too, even at long wavelengths. In a magnet one shift for all transitions is crude, and those within an ion's own shell, which colour many such crystals, are missing. r²SCAN+U misplaces the f levels of Ce, so the transitions from or to them are unreliable.", "The remaining notes are on the crystal's structure and ground state.", "One compound that might be among its lowest competing phases, CeMo₁₆O₄₄ (space group R-3, with 61 atoms in its primitive cell), went uncalculated, so the energy above the hull may be too low.", "The magnetic order is undecided, since the lowest states are too close to rank with confidence."]}, "run_times": {"this_property": ["HSE06 single point with band energies, with its SCF unconverged (36 atoms, 18 k-points, bands at 8 k-points, spin-polarised): 4.0 min on 16 vCPUs (AMD EPYC).", "HSE06 single point with band energies (36 atoms, 18 k-points, bands at 8 k-points, spin-polarised): 76 min on 16 vCPUs (AMD EPYC).", "r²SCAN+U single point with independent-particle optics, 2 runs (36 atoms, 96 k-points, spin-polarised): 4.8 min (1 k-point for the optics, 114 empty bands) and 59 min (169 empty bands, k·p interpolation between the k-points) on 16 vCPUs (AMD EPYC).", "Together these used 38 vCPU-hours."]}}